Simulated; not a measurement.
{"formula": "ZrTi2NiPd3As4", "space_group": "Pm", "property": "Bader charges", "method": {"name": "r²SCAN, with Bader's analysis of the density", "program": "our DFT code", "known_error": "In our tests on over 100 crystals, our DFT code's and VASP's mean charges of an element differed by 0.01 e in the median, and by about 0.3 e at most, in perchlorates, where our DFT code's match a calculation with all the electrons."}, "notes": ["Sites are numbered by element in the order of the structure's list, and are given only where an element's atoms differ by 0.05 e or more.", "A Bader charge is not an oxidation state: in a salt it's usually smaller, and in an alloy it also counts how the atoms share the space.", "Our own script averages the atoms' charges, and gives any maximum of the density on a bond between two like atoms of a non-metal or metalloid to those atoms.", "Electrons between the atoms, as in an electride, count as an atom's unless the density has a maximum there."], "values": {"mean_charges_e": {"Zr": 1.64, "Ti": 1.47, "Ni": -0.04, "Pd": -0.49, "As": -0.76}, "charges_of_unlike_sites_e": {"Pd1": -0.41, "Pd2": -0.54, "Pd3": -0.53, "As1": -0.59, "As2": -0.67, "As3": -1.02, "As4": -0.77}, "mean_basin_volumes_Å3": {"Zr": 13.5, "Ti": 10.7, "Ni": 13.3, "Pd": 17.6, "As": 20.5}}, "structure": {"cell": {"a": 6.429, "b": 3.81, "c": 7.467, "beta": 90.87}, "sites": [["Zr", "1a", 0, 0, 0], ["Ti", "1a", 0.4985, 0, 0.8565], ["Ti", "1b", 0.0781, 0.5, 0.3715], ["Ni", "1a", 0.3943, 0, 0.2382], ["Pd", "1a", 0.9132, 0, 0.6211], ["Pd", "1b", 0.1907, 0.5, 0.7448], ["Pd", "1b", 0.6784, 0.5, 0.1242], ["As", "1a", 0.3221, 0, 0.5431], ["As", "1a", 0.7847, 0, 0.315], ["As", "1b", 0.2932, 0.5, 0.0729], ["As", "1b", 0.7589, 0.5, 0.795]], "relaxed_in": "r²SCAN", "starting_structure": "a calculated one from the Open Quantum Materials Database"}, "ground_state": {"method": "r²SCAN", "program": "our DFT code", "energy_above_hull_meV_per_atom": 35, "magnetic_order": "none"}, "run_times": {"this_property": ["Our DFT code, r²SCAN single point with Bader charges (11 atoms, 480 k-points): 39 s on 16 vCPUs (AMD EPYC)."]}}